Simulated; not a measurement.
{"step": "MoF6* + H* → MoF5* + HF*", "covered_by": "H*, 20 in the cell, or 14.8 a nm²", "face": "Mo₃Si(110)", "about": "Part of a network of reactions for the thermal atomic layer deposition of Mo3Si on itself. The slab was cut from the crystal at rev-vdW-DF2's lattice (a = 4.891 Å), and is 6.7 Å thick, with its lowest 44% of atoms held and Si outermost. In rev-vdW-DF2 it had the lowest surface energy of 15 endings of 5 low-index faces that aren't polar, each in its smallest cell, at chemical potentials midway between those of the film's equilibria with its two neighbouring solids. In rev-vdW-DF2's tests of this slab with Cl, CO and an adatom, a finer k-mesh than the energies' moved an energy of adsorption by up to 0.008 eV (0.5%), a wider cell (where the site was the same) by 0.005 eV (0.3%), and more held layers by 0.05 eV (3.1%), where the percentages are of those energies' mean size.", "method": "Plane-wave PAW DFT in our DFT code. rev-vdW-DF2 made the structures and vibrations, from starts that learned potentials proposed, and r²SCAN+rVV10, optB88-vdW and RPBE are single points on those structures. optB88-vdW is close kin to rev-vdW-DF2, so their agreement shows little. RPBE has no dispersion, so it binds large fragments too weakly, to the slab and to each other. A star marks what is adsorbed. Energies are electronic, with no zero-point energy unless they say so. PET-MAD ran with D3 dispersion. The slab is Mo48Si24, with its lowest 32 atoms held, in a cell of 1.35 nm² by 25 Å, with a dipole correction. Its k-mesh is 2×2 shifted for structures and 3×3 shifted for energies, which are extrapolated from a Gaussian smearing of 0.2 eV. Each energy had a search for lower electronic states. rev-vdW-DF2's also tested for a magnet, and the other methods have spin only where it found one. In a bond or a structure the slab's atoms are marked (s) and the layer's (l), and z is from the slab's highest atom under the layer alone. Atoms count as bonded within 1.22 times the sum of their covalent radii plus 0.1 Å, and hollows of different stacking aren't told apart. Wavenumbers are with the slab held still, so by the reduced mass the stretch of a bond to one of its atoms is too low, by up to about half where that atom is much the lighter. The layer is held still too, so the stretch of a heavy atom's bond to one of its light atoms can be several times too low. The layer's copies are spectators, and whatever the equation names is added to them. Every structure has that same count, which stay whole on the slab but are arranged anew, and its energy is taken against the layer alone, as its own search arranged it, which needn't be the lowest way. What is added can squeeze the spectators into the rest of a small cell, which can cost more than on a wide face at this coverage. Only a metal atom that is added, bare or in a complex, may bond to spectators, and not if one of its ligands is their like. Any other bond to one counts as another species, and so as another step. Whether such a layer would form, or last at a process's temperature, isn't tested here. Each reactant and product is at its lowest found, in a cell of its own with the whole layer. But MoF6* was sought by landing the free molecule, so a lower form may lie behind a barrier. A path may pass through such a form, and the values still count from the given one.", "the_layer_alone_in_rev-vdW-DF2": {"copies_by_their_bonds": {"H to 1 Mo": 8, "H to 3 Mo": 7, "H to 1 Si": 4, "H to 1 Mo and 1 Si": 1}}, "search": "The learned potential PET-MAD began 36 scans and 80 guesses with the bonds half made, tried tops in 112 further arrangements of the spectators, and refined the lowest. DFT tried 3 of its lowest paths, and a lower one may exist. Moves between sites, of the spectators too, are taken to be faster than the step.", "known_errors": ["Against 15 barriers of small molecules on Ru, Rh, Ir and NiAl, derived from measurements (three are those of functionals that match molecular beams, one of them RPBE), the mean absolute error was 0.41 eV (46% of the mean size) in rev-vdW-DF2, 0.50 (55%) in r²SCAN+rVV10, 0.35 (39%) in optB88-vdW and 0.16 (18%) in RPBE. On average rev-vdW-DF2 put the 7 from the gas 0.56 eV (77%) too low, the 5 splittings on the surface 0.29 eV (31%) too low and the 3 recombinations 0.28 eV (22%) too high. In rev-vdW-DF2, 29 differences between them of over 0.2 eV (0.87 on average) were 58% off, and 86% had the right sign. So rev-vdW-DF2 missed our pass mark (0.2 eV and 25%, with differences under 50% off and 85% right in sign). RPBE met it. Trends between faces are barely tested. No measured case had a halogen, a precursor or a large ligand, or was on Mo or a silicide.", "In all 26 whole reactions that were checked against tabulated enthalpies (of metal halides, carbonyls and RuO₄), all four methods put the way from the gaseous precursor to the film too far uphill, by a mean 1.6 to 1.9 eV a molecule (47% to 57% of the mean size). Their spread doesn't show this error, and how it's shared among the steps is unknown.", "That check is of clean faces. Among spectators only two values were checked, water's binding among O on Ru and CO's barrier to burning among O on Rh (with 0.44 of a layer, against the measured 0.5), and the mean absolute error was 0.18 eV (20% of the mean size) in rev-vdW-DF2, 0.33 (37%) in r²SCAN+rVV10, 0.18 (21%) in optB88-vdW and 0.27 (30%) in RPBE. These are too few for a pass.", "A lower arrangement may exist. A fragment that is no step's reactant has seldom had such a start.", "Of 161 random states and tops on covered faces, a search twice as long from another seed found one lower by over 0.1 eV for 29 (18%), by 1.12 eV at most, and only a higher one for 25. It found one for 1 of the 2 that had none.", "In 14 random cases with no spin in the narrower cells, VASP's r²SCAN+rVV10 gave the saddles' heights over their two ends within 0.008 eV of this program's on average (1.0% of their mean size), and 0.04 eV at worst."], "outcome": "The top is a saddle that was converged on DFT's forces, with a negative curvature along its mode. DFT relaxations from its two sides gave the structures before and after it. Those could stop at 0.05 eV/Å, so either may be a shelf and no true minimum.", "top_above_the_reactants_eV": {"covered": {"rev-vdW-DF2": 1.87, "r²SCAN+rVV10": 2.07, "optB88-vdW": 2.02, "RPBE": 2.09, "range": "0.22 eV, 11% of their mean size (0.20 eV without RPBE)"}, "clean": {"rev-vdW-DF2": 1.49, "r²SCAN+rVV10": 1.77, "optB88-vdW": 1.58, "RPBE": 1.79}}, "rise_of_the_top_from_the_clean_face_eV": {"rev-vdW-DF2": 0.39, "r²SCAN+rVV10": 0.18, "optB88-vdW": 0.42, "RPBE": 0.47, "range": "0.29 eV, 79% of their mean size (0.24 eV without RPBE)", "signs": "agree"}, "rates": {"about": "By transition-state theory, at kT/h over the highest in free energy of the top and the two sides, with no tunnelling, diffusion or count of equivalent paths. Where two fragments meet, a constant is per site, and is to be multiplied by both coverages. The adsorbate's atoms vibrate harmonically on a rigid slab, with imaginary modes and those under 50 cm⁻¹ raised to that, which understates the entropy of what is loosely bound. They leave out the layer's own vibrations and the entropy of its arrangements. The products apart have no energy here, so no rise to them is counted.", "°C": [200, 300, 400], "forward": {"rev-vdW-DF2_zero_point_change_to_the_top_eV": -0.11, "rev-vdW-DF2_prefactor_over_the_top_at_300_°C_per_s": "4.7e+12", "log10_rate_constant_per_s": {"rev-vdW-DF2": [-6.1, -2.8, -0.5], "r²SCAN+rVV10": [-8.2, -4.5, -1.9], "optB88-vdW": [-7.8, -4.1, -1.6], "RPBE": [-8.5, -4.7, -2.1], "range": [2.4, 1.9, 1.6], "range_without_RPBE": [2.1, 1.7, 1.4]}}}, "in_rev-vdW-DF2": {"apart": {"MoF6*": "F to 1 Mo (×2); F to 1 Si", "H*": "H to 1 Si", "MoF5*": "Mo to 3 Mo and 3 Si; F to 1 Mo; F to 1 Si (×3)"}, "along_the_path": {"before": {"eV_against_the_top_on_the_structures_mesh": -1.53, "parting_Mo1–F5_Å": 2.2, "forming_F5–H8_Å": 2.67, "bonded": "F to 1 Si; F to 1 Mo (×2); H to 3 Mo"}, "top": {"eV_against_the_top_on_the_structures_mesh": 0.0, "parting_Mo1–F5_Å": 2.23, "forming_F5–H8_Å": 1.25, "bonded": "Mo to 1 Si; F to 1 Mo (×2)"}, "after": {"eV_against_the_top_on_the_structures_mesh": -0.39, "parting_Mo1–F5_Å": 2.95, "forming_F5–H8_Å": 0.96, "bonded": "Mo to 1 Si; F to 1 Mo (×2)"}}, "at_the_top": {"bonds_to_the_slab_Å": {"Mo1–Si(s)": [2.61], "F6–Mo(s)": [2.17], "F7–Mo(s)": [2.12]}, "own_bonds_Å": {"Mo1–F2": 1.85, "Mo1–F3": 1.85, "Mo1–F4": 1.87, "Mo1–F5": 2.23, "Mo1–F6": 2.03, "Mo1–F7": 2.19, "F5–H8": 1.25}, "bader_charge_e": -1.12, "bader_charges_e": {"Mo1": 2.38, "F2": -0.56, "F3": -0.54, "F4": -0.55, "F5": -0.67, "F6": -0.68, "F7": -0.69, "H8": 0.2}, "work_function_eV": {"the_layer_alone": 5.22, "with_it": 5.85}, "moment_of_the_cell_μB": 0.87, "wavenumbers_cm-1": "1116i 49 57 77 89 116 141 162 175 185 205 232 249 264 315 333 366 395 414 575 627 649 662 747", "to_the_nearest_spectators_Å": ["F7–H(l) 2.46", "F6–H(l) 2.67", "H8–H(l) 2.71"], "structure_Å": "Mo1 0.00 0.00 2.22; F2 -1.32 1.13 2.86; F3 1.43 0.49 3.28; F4 -0.47 -1.35 3.42; F5 0.82 1.90 1.40; F6 1.23 -1.39 1.40; F7 -1.47 -1.28 1.22; H8 0.98 2.19 0.19; Si(s) -0.34 0.56 -0.30; Mo(s) 1.34 -1.46 -0.76; Mo(s) -1.79 -1.68 -0.83; H(l) -2.97 0.62 0.75; H(l) 2.41 0.14 -0.44; H(l) -1.53 2.97 -0.46"}}, "doubts": ["Some of these results are doubtful; see the notes after them."], "notes_on_the_results": {"doubts": ["On PET-MAD 7 of 56 starts of MoF5* broke up, so it may split where it reaches the slab, as most of those starts put it in a ready hole in the layer. Its state is only the lowest that stayed whole.", "In rev-vdW-DF2 1 of 4 starts of MoF5* on the clean face didn't stay as they were. The lowest of those became MoF4* + F*, 0.06 eV above the given state, which may be short-lived."]}, "run_times": ["a search for a fragment's layers with the learned potential PET-MAD (104 atoms): 1,509 s on 16 vCPUs (AMD EPYC).", "anneals by molecular dynamics, and relaxations with a learned potential, and not DFT (92 atoms): 93 s on one shared H100.", "relaxations with a learned potential, and not DFT (92 atoms): 1 s on one shared H100.", "rev-vdW-DF2 relaxation of a slab in our DFT code, 5 runs (92 atoms): 95 to 196 s each on 16 vCPUs (AMD EPYC, Intel Xeon).", "rev-vdW-DF2 single point on a slab in our DFT code, with a search for lower electronic states, 4 runs (92 to 100 atoms): 45 to 557 s each on 16 vCPUs (AMD EPYC, Intel Xeon).", "a search for a fragment's poses with the learned potential PET-MAD (79 atoms): 708 s on 16 vCPUs (AMD EPYC).", "a search for a step's saddles with the learned potential PET-MAD, 2 runs (80 to 100 atoms): 1,958 to 4,096 s each on 16 vCPUs (AMD EPYC).", "a search for a fragment's poses among spectators with the learned potential PET-MAD (99 atoms): 393 s on 16 vCPUs (AMD EPYC).", "rev-vdW-DF2 search for a saddle and its ends in our DFT code, with the learned potential PET-MAD choosing the steps (100 atoms): 4,013 s on 16 vCPUs (Intel Xeon).", "r²SCAN+rVV10 single point on a slab in our DFT code, with a search for lower electronic states, 2 runs (92 to 100 atoms): 319 to 994 s each on 16 vCPUs (Intel Xeon).", "optB88-vdW single point on a slab in our DFT code, with a search for lower electronic states, 2 runs (92 to 100 atoms): 59 to 484 s each on 16 vCPUs (AMD EPYC, Intel Xeon).", "RPBE single point on a slab in our DFT code, with a search for lower electronic states, 2 runs (92 to 100 atoms): 49 to 339 s each on 16 vCPUs (AMD EPYC, Intel Xeon).", "rev-vdW-DF2 force constants of an adsorbate by finite differences in our DFT code, 2 runs (100 atoms): 841 to 845 s each on 16 vCPUs (Intel Xeon)."]}